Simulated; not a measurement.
{"formula": "BaPdNpS3", "space_group": "P2_1/m", "property": "orbital make-up of the electronic states", "method": {"name": "r²SCAN, with Löwdin's projections of the states", "program": "our DFT code", "known_error": "In our tests on 61 crystals, our DFT code and VASP agreed within 0.05 eV on a centre and 1 point on a share nine times in ten, but another choice of orbitals often changes a share by 10 to 60% of itself, and typically moves a centre by 0.1 eV, or by 0.3 for an early metal's d and 0.7 for a metal's p."}, "notes": ["Our DFT code projects the states on free atoms' orbitals, made orthogonal by Löwdin's method, and our own script averages over energy, so counts and shares are approximate.", "A shell's centre is the mean energy of the middle 80% of its filled states, over all its element's atoms, and its marks are the means around their 10% and 90% points. Its count includes its share of the bonds, so a formally empty shell has one too.", "Energies are from the Fermi level, and states are counted down to −12 eV, or −17 for Ba 5p, Np 6d and S 3p. A shell may have gaps between its marks, so its centre is a mean and needn't be a level. Weight in a distant band can pull a mark far out, and the centre too.", "In reality the 5f states of Np are much changed by spin–orbit coupling and by correlation, which are left out, so their figures are only a rough guide.", "Densities of states are of both spins, and are converged to about 5%, except beside narrow peaks and in dips. Those at the Fermi level are averaged over about 0.1 eV, so beside a steep edge they take in its tail.", "The rest of the states lies in shells that aren't named, such as most elements' outer s, or in no orbital, as between the atoms. Most metals' empty p shells aren't projected on, so their neighbours' counts and shares take in part of that weight.", "The empty d shell of Ba is projected on for the shares, and not for the counts.", "The d shells of Ba and Np are wide enough to take in part of the neighbours' states, so their weight in the filled states and at the Fermi level can be too high.", "These states are calculated without spin–orbit coupling, which would split Ba 5p.", "The remaining notes are on the crystal's structure and ground state.", "A partly filled 5f shell has several states in r²SCAN, and a calculation can end in one that is up to 0.1 eV per atom above the lowest, with another gap and another ranking of the magnetic orders. In our tests, r²SCAN's volumes for metals with moments on uranium, plutonium or americium ran from 6% too small to 15% too large.", "The ground state's moments on neptunium are the spins alone, without the orbital moments that spin–orbit coupling brings. The real moments on neptunium, and their order, may be quite different, and in many such metals they vanish.", "DFT can miss strong correlation in the 5f bands of neptunium, so the real states at the Fermi level may be quite different.", "r²SCAN can give a metal moments that are too large, or that the real one lacks, and can choose the wrong order."], "structure": {"cell": {"a": 8.531, "b": 4.081, "c": 9.122, "beta": 107.35}, "sites": [["Ba", "2e", 0.2019, 0.25, 0.2399], ["Pd", "2e", 0.1032, 0.25, 0.5595], ["Np", "2e", 0.6844, 0.25, 0.1692], ["S", "2e", 0.1079, 0.25, 0.8635], ["S", "2e", 0.55, 0.25, 0.8481], ["S", "2e", 0.7641, 0.25, 0.4757]], "relaxed_in": "r²SCAN", "starting_structure": "a calculated one from the Alexandria database"}, "values": {"filled_shells": {"Ba 5p": {"electrons_per_atom": 6.0, "centre_eV": -13.42, "lower_mark_eV": -14.1, "upper_mark_eV": -12.4}, "Pd 4d": {"electrons_per_atom": 9.2, "centre_eV": -2.49, "lower_mark_eV": -4.8, "upper_mark_eV": -0.9}, "Np 6d": {"electrons_per_atom": 2.2, "centre_eV": null, "lower_mark_eV": null, "upper_mark_eV": -1.6}, "Np 5f": {"electrons_per_atom": 4.0, "centre_eV": -1.02, "lower_mark_eV": -2.6, "upper_mark_eV": -0.4}, "S 3p": {"electrons_per_atom": 4.8, "centre_eV": -3.38, "lower_mark_eV": -4.9, "upper_mark_eV": -1.5}}, "states_at_the_fermi_level_per_eV_per_atom": 0.36, "mean_states_per_eV_per_atom_in_ranges_from_the_fermi_level": {"−1.5 to 0 eV": 0.82, "−0.3 to 0 eV": 0.32, "0 to 0.3 eV": 0.31, "0 to 1.5 eV": 0.47}, "shares_at_the_fermi_level_percent": {"Np 5f": 62, "S 3p": 18, "Pd 4d": 12, "Np 6d": 3, "Ba 5d": 2, "the rest": 3}, "states_at_the_fermi_level_per_eV_per_atom_of_its_element": {"Ba 5d": 0.046, "Pd 4d": 0.26, "Np 6d": 0.066, "Np 5f": 1.34, "S 3p": 0.13}}, "ground_state": {"method": "r²SCAN", "program": "our DFT code", "energy_above_hull_meV_per_atom": 31, "magnetic_order": "antiferromagnetic"}, "notes_on_the_results": {"notes": ["Part of Np 6d lies far down, among the s bands, which pull its lower mark down to −13.0 eV, and can pull its centre too, which comes out at −4.81 eV, so neither is given as a value.", "Within 1.5 eV of the Fermi level the density of states, per eV and atom and averaged over about 0.1 eV, is highest (1.88) at −1.00 eV. It stays above half of that from −1.18 to −0.68 eV. Within 1.5 eV of the Fermi level it is lowest (0.10) at +0.50 eV."]}, "run_times": {"this_property": ["Our DFT code, r²SCAN single point with density of states, 2 runs (24 atoms, 108 k-points, 512-point k-mesh for the density of states, spin-polarised): 9.6 to 21 min each on 16 vCPUs (Intel Xeon).", "Of these, the runs added for the analysis of the shells (methods run: r²SCAN) used 5.5 vCPU-hours.", "Of these, the runs added for the analysis of the Fermi level (methods run: r²SCAN) used 2.6 vCPU-hours.", "A calculation may also rest on runs that weren't added for it."]}}